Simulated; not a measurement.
{"subject": "Diffusion of one Ir adatom on Ir(111) with In in a quarter of its top layer", "series": ["Ir adatoms on Ir(111), with a solute in a quarter of its top layer, in which the solute changes"], "substrate": "The cell has In₄Ir₆₀ and one adatom, in 10.84 × 10.84 Å at 60°, and is 22.1 Å high. It was cut from the fcc crystal (a = 3.834 Å in r²SCAN+rVV10), with close-packed rows along x, and its lowest 32 atoms are held. The added element's arrangement is a chosen model, p(2×2), and wasn't compared with others, such as mixed, clustered or misfitted ones. The clean slab was relaxed in each semilocal method, also from one random shake, which found nothing lower by over 0.02 eV. No other reconstruction was tried, whatever the real face does.", "method": {"r²SCAN+rVV10": "Plane-wave PAW in the DFT code, with a cutoff of 570 eV (the middle of a smooth one), 3 × 3 k-points centred on Γ, Gaussian smearing of 0.15 eV extrapolated to zero, and a dipole correction. Spin is collinear, with a free moment. Each site and saddle is converged to 0.03 eV/Å on DFT's own forces, and each saddle's DFT curvature along its path is negative or nearly zero, unless a doubt says otherwise. Forces had an SCF tolerance of 1e-6 eV an atom, which is looser than the default. Each energy had the default, and the program's search for lower electronic states.", "PBEsol": "Converged in the same way at its own lattice constant (-0.1%), with a cutoff of 420 eV. Its points began at r²SCAN+rVV10's, and it had no search of its own for other sites or paths.", "RPBE": "Converged in the same way at its own lattice constant (+1.4%), with a cutoff of 420 eV. Its points began at r²SCAN+rVV10's, and it had no search of its own for other sites or paths.", "search": "The learned potential PET-MAD-S v1.6.0 and then PET-OMAD-S v1.0.0, corrected to this case's 29 r²SCAN+rVV10 points, proposed the structures. From 12 unlike places it found 2 sites and traced 1 path between sites, and 5 exchanges with one surface atom, of which DFT followed the lowest if it came within about 0.6 eV of the hops. Every energy here is DFT's, but which sites a saddle joins, and the stability of each point in other directions, rest on that corrected potential.", "left_out": "The energies have no zero-point or thermal part, and no spin–orbit coupling. The cell is neutral, and the surface has no defects but those named."}, "known_errors": ["No measurement on a strained, capped, alloyed or partly covered metal was compared. Against 87 measured barriers on flat faces, mostly of metals, r²SCAN+rVV10's median error is 26% (0.08 eV), more often too high than too low, which misses our mark of 20%. Between cases that share an adatom or a substrate and differ by over 0.1 eV, it has the right order in 169 of 186 pairs, with a mean error of 47% of the mean difference. The measurements have errors too, and those of different laboratories sometimes differ severalfold. On the 67 that all three have, the median errors are 25% in r²SCAN+rVV10, 26% in PBEsol and 19% in RPBE.", "Against 26 measured adsorption energies of metal atoms, nearly all on metals, r²SCAN+rVV10's median error is 26% (0.53 eV; always guessing the measured median gives 15%), and it binds too strongly in 21. That misses our mark of 10%.", "A harder search from other starts, begun on another potential, was made for 24 random cases of this sort. It changed none of 31 barriers by over 0.03 eV, and 2 more had a value in only one of the searches. Rearranged structures are only met by chance, and it met one over 0.1 eV below the usual search's lowest in 1 of those cases. In one its lowest site was 1.6 eV (20%) higher.", "In 15 random cases on flat metals, two more layers with a finer k-mesh and more vacuum changed barriers by a mean of 0.01 eV (2% of their mean size) and at most 0.03 eV, and adsorption energies by a mean of 0.04 eV (1% or less of their mean size) and at most 0.14 eV. In 1 case the larger cell gave no barrier. In one more the two cells' lowest sites were unlike structures, 2.8 eV apart.", "In 11 random cases on flat metals, a wider cell changed barriers by a mean of 0.01 eV (3% of their mean size) and at most 0.07 eV, and adsorption energies by a mean of 0.04 eV (1% of their mean size) and at most 0.11 eV. In one more the two cells' lowest sites were unlike structures, 1.1 eV apart."], "meanings": "An adsorption energy is from the clean slab and the free atom, and is negative where the atom binds. A barrier for hopping is the highest saddle on the lowest route that was found from the adatom's lowest site to a copy of it, less that site's energy. A structure counts as rearranged, and not as a site, if an atom of the slab has left its place, or if the adatom lies over 2 Å below where it would touch the slab from above (by covalent radii). In an exchange the adatom takes a surface atom's place, and that atom becomes the adatom. Its barrier also counts from the lowest site.", "energies_eV": {"barrier for hopping, in the easiest direction": {"r²SCAN+rVV10": 0.995, "PBEsol": 1.038, "RPBE": 0.906}, "barrier for exchange with a surface atom": {"r²SCAN+rVV10": 1.184, "PBEsol": 1.223, "RPBE": 1.053}, "adsorption energy": {"r²SCAN+rVV10": -5.431, "PBEsol": -6.135, "RPBE": -4.728}, "energy after an exchange, from the adatom's lowest site": {"r²SCAN+rVV10": -2.07}}, "agreement_between_methods": ["The barrier for hopping spans 0.132 eV among these 3 methods, or 13% of their mean size.", "The adsorption energy spans 1.407 eV among these 3 methods, or 26% of their mean size.", "Of the easiest hop and exchange, the easiest hop is lower in r²SCAN+rVV10, PBEsol and RPBE.", "They agree on the sign of each energy that more than one of them gives."], "rates_per_second": {"about": "At 25, 100, 250 and 400 °C, for crossing one copy of that saddle from the site that its barrier counts from, by transition-state theory with no tunnelling or recrossing. Every method takes r²SCAN+rVV10's prefactors, which treat the adatom alone, on a held slab, as a quantum harmonic oscillator. The prefactors haven't been checked against measurements, and an error of 0.1 eV in a barrier changes a rate 49-fold at 25 °C and 5.6-fold at 400 °C.", "hopping, in the easiest direction": {"prefactor": "1.2e12, 1.2e12, 1.2e12, 1.2e12 (from vibrations of 2.1, 2.1 and 4.8 THz at the site, and 3.5 and 4.9 THz across the saddle)", "r²SCAN+rVV10": "1.8e-5, 4.4e-2, 3.2e2, 4.3e4", "PBEsol": "3.4e-6, 1.2e-2, 1.2e2, 2.1e4", "RPBE": "5.9e-4, 7.0e-1, 2.3e3, 2.0e5", "fastest_over_slowest": "1.7e2, 61, 19, 9.7"}, "exchange with a surface atom": {"prefactor": "1.2e12, 1.2e12, 1.2e12, 1.2e12 (assumed to be that for hopping in the easiest direction, so these rates may be tenfold off or more)", "r²SCAN+rVV10": "1.2e-8, 1.2e-4, 4.8e0, 1.7e3", "PBEsol": "2.6e-9, 3.7e-5, 2.0e0, 8.5e2", "RPBE": "1.9e-6, 7.3e-3, 8.7e1, 1.6e4", "fastest_over_slowest": "7.5e2, 2.0e2, 43, 19"}}, "routes_in_r²SCAN+rVV10": {"barrier for hopping, in the easiest direction": "Routes of this height span the whole plane. On the corrected potential one of them has 2 moves, of 3.1 and 3.1 Å, and advances by (-2.7, -4.7) Å.", "barrier for exchange with a surface atom": "On the corrected potential the In atom that is pushed out ends 5.3 Å from where the adatom was."}, "sites_and_saddles_in_r²SCAN+rVV10": {"lowest site": {"place": "an fcc hollow (above no atom of the second layer)", "nearest_neighbours_A": "3 Ir at 2.48", "height_over_the_clean_slab's_outermost_atom_A": 1.28, "most_displaced_atom_of_the_slab": "Ir, by 0.10 Å", "adatom's_Bader_charge_e": -0.23, "adatom's_Hirshfeld_moment_muB": 0.95, "cell's_moment_muB": 1.61, "change_in_the_work_function_eV": -0.33, "atoms_around_the_adatom_A": "Ir 0.00 0.00 0.00; Ir 1.41 -0.82 -1.87; Ir 0.00 1.63 -1.87; Ir -1.41 -0.81 -1.87; In 2.74 1.58 -1.29; In 0.00 -3.17 -1.29; In -2.74 1.58 -1.29"}, "saddle of the hop": {"energy_over_the_lowest_site_eV": 0.995, "place": "0.5 Å from a bridge", "nearest_neighbours_A": "1 Ir at 2.33, 1 In at 2.52", "height_over_the_clean_slab's_outermost_atom_A": 1.39, "most_displaced_atom_of_the_slab": "In, by 0.49 Å", "adatom's_Bader_charge_e": -0.31, "adatom's_Hirshfeld_moment_muB": 0.76, "cell's_moment_muB": 1.04, "change_in_the_work_function_eV": -0.29, "adatom's_rough_share_of_the_motion_along_the_path": 0.89, "atoms_around_the_adatom_A": "Ir 0.00 0.00 0.00; Ir -0.50 -0.84 -2.12; In 1.10 1.97 -1.12; Ir 2.15 -0.67 -1.99; Ir -1.70 1.59 -2.00; In -1.84 -3.06 -1.29; Ir 0.90 -3.13 -2.08; Ir -3.23 -0.74 -2.06"}, "saddle of the exchange": {"energy_over_the_lowest_site_eV": 1.184, "nearest_neighbours_A": "2 Ir at 2.41, 1 In at 2.54", "height_over_the_clean_slab's_outermost_atom_A": 0.79, "most_displaced_atom_of_the_slab": "In, by 1.84 Å, with its neighbours 1 Ir at 2.54, 2 Ir at 2.64 Å", "adatom's_Bader_charge_e": -0.26, "adatom's_Hirshfeld_moment_muB": 0.73, "cell's_moment_muB": 1.28, "change_in_the_work_function_eV": -0.19, "adatom's_rough_share_of_the_motion_along_the_path": 0.65, "atoms_around_the_adatom_A": "Ir 0.00 0.00 0.00; Ir 1.44 1.27 -1.47; Ir -1.44 1.26 -1.47; In -0.01 -2.50 0.47; Ir 2.48 -1.16 -1.41; Ir -2.49 -1.16 -1.41; Ir 0.00 0.41 -3.63; Ir 0.00 3.60 -1.47; Ir 1.39 -3.60 -1.48; Ir -1.40 -3.60 -1.48"}, "end of the exchange": {"energy_over_the_lowest_site_eV": -2.07, "nearest_neighbours_A": "2 Ir at 2.64, 2 Ir at 2.66, 2 Ir at 2.68, 2 Ir at 2.69, 1 Ir at 2.70", "height_over_the_clean_slab's_outermost_atom_A": -0.67, "most_displaced_atom_of_the_slab": "In, by 3.44 Å, with its neighbours 2 Ir at 2.77, 1 Ir at 2.86 Å", "place": "in the place of the atom that it pushed out", "adatom's_Bader_charge_e": 0.0, "adatom's_Hirshfeld_moment_muB": 0.0, "change_in_the_work_function_eV": -0.09, "atoms_around_the_adatom_A": "Ir 0.00 0.00 0.00; Ir 2.64 -0.01 0.00; Ir 1.31 2.29 0.00; Ir 1.32 -2.31 -0.01; Ir -1.34 2.30 -0.01; Ir -1.33 -2.33 0.03; Ir -2.68 0.02 0.03; Ir -0.02 1.57 -2.19; Ir 1.35 -0.80 -2.19; Ir -1.40 -0.81 -2.17; Ir 2.71 1.56 -2.15; Ir -0.02 -3.16 -2.16; Ir -2.74 1.56 -2.16; In -2.63 -1.52 2.34"}, "other site 1": {"energy_over_the_lowest_site_eV": 0.058, "place": "an hcp hollow (above an atom of the second layer)", "nearest_neighbours_A": "3 Ir at 2.48", "height_over_the_clean_slab's_outermost_atom_A": 1.25, "most_displaced_atom_of_the_slab": "Ir, by 0.09 Å", "adatom's_Bader_charge_e": -0.22, "adatom's_Hirshfeld_moment_muB": 1.24, "cell's_moment_muB": 2.3, "change_in_the_work_function_eV": -0.31, "atoms_around_the_adatom_A": "Ir 0.00 0.00 0.00; Ir 1.41 0.82 -1.87; Ir 0.00 -1.63 -1.87; Ir -1.41 0.81 -1.87; In 2.75 -1.59 -1.26; In -2.75 -1.59 -1.26; In 0.00 3.18 -1.26; Ir 0.00 0.00 -4.07"}}, "clean_surface": {"work_function_eV": {"r²SCAN+rVV10": 4.89, "PBEsol": 4.86, "RPBE": 4.55}}, "free_atom": {"moment_muB": {"r²SCAN+rVV10": 3.0, "PBEsol": 3.0, "RPBE": 3.0}}, "run_times": ["r²SCAN+rVV10 relaxation of a bulk metal in the DFT code (1 atoms): 12 s on 8 vCPUs (AMD EPYC).", "r²SCAN+rVV10 relaxation of a clean slab (64 atoms): 1,147 s on 16 vCPUs (AMD EPYC).", "search for sites and paths on the learned potential PET-MAD-S v1.6.0 (65 atoms): 291 s on 8 vCPUs (AMD EPYC).", "r²SCAN+rVV10 single points that steer the search in the DFT code, 8 runs (65 atoms): 274 to 535 s each on 16 vCPUs (AMD EPYC).", "search for sites and paths on the learned potential PET-OMAD-S v1.0.0, corrected to the DFT points so far, 3 runs (65 atoms): 308 to 424 s each on 8 vCPUs (AMD EPYC).", "r²SCAN+rVV10 points that settle a minimum, and its search for lower states, in the DFT code, 3 runs (65 atoms): 845 to 1,104 s each on 16 vCPUs (AMD EPYC).", "r²SCAN+rVV10 points that settle a saddle, and its search for lower states, in the DFT code, 2 runs (65 atoms): 674 to 1,220 s each on 16 vCPUs (AMD EPYC).", "r²SCAN+rVV10 single point of a clean slab, with the search for lower states, in the DFT code (64 atoms): 1,064 s on 16 vCPUs (AMD EPYC).", "r²SCAN+rVV10 states of a free atom in the DFT code (1 atoms): 242 s on 8 vCPUs (AMD EPYC).", "r²SCAN+rVV10 single points for the adatom's vibrations in the DFT code, 2 runs (65 atoms): 839 to 842 s each on 16 vCPUs (AMD EPYC).", "PBEsol relaxation of a bulk metal in the DFT code (1 atoms): 8 s on 8 vCPUs (AMD EPYC).", "PBEsol relaxation of a clean slab, 2 runs (64 atoms): 34 to 302 s each on 16 vCPUs (AMD EPYC).", "PBEsol single point of a clean slab, with the search for lower states, in the DFT code (64 atoms): 292 s on 16 vCPUs (AMD EPYC).", "PBEsol states of a free atom in the DFT code (1 atoms): 30 s on 8 vCPUs (AMD EPYC).", "PBEsol points that settle a minimum, and its search for lower states, in the DFT code, 2 runs (65 atoms): 466 to 1,007 s each on 16 vCPUs (Intel Xeon).", "PBEsol points that settle a saddle, and its search for lower states, in the DFT code, 2 runs (65 atoms): 428 to 436 s each on 16 vCPUs (AMD EPYC).", "RPBE relaxation of a bulk metal in the DFT code (1 atoms): 9 s on 8 vCPUs (AMD EPYC).", "RPBE relaxation of a clean slab, 2 runs (64 atoms): 31 to 432 s each on 16 vCPUs (AMD EPYC).", "RPBE single point of a clean slab, with the search for lower states, in the DFT code (64 atoms): 318 s on 16 vCPUs (AMD EPYC).", "RPBE states of a free atom in the DFT code (1 atoms): 49 s on 8 vCPUs (AMD EPYC).", "RPBE points that settle a minimum, and its search for lower states, in the DFT code, 2 runs (65 atoms): 368 to 407 s each on 16 vCPUs (AMD EPYC).", "RPBE points that settle a saddle, and its search for lower states, in the DFT code, 2 runs (65 atoms): 515 to 647 s each on 16 vCPUs (AMD EPYC)."]}